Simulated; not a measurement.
{"step": "CCC* → C2* + C*", "face": "PtSi(011)", "about": "Part of a survey of atoms and small clusters of C, B, Si and P, some with N or O, which a precursor or co-reactant might leave in the thermal atomic layer deposition of PtSi on itself. The slab was cut from the crystal at rev-vdW-DF2's lattice (a = 5.657, b = 3.626, c = 5.967 Å), and is 8.2 Å thick, with its lowest 50% of atoms held and Si outermost. In rev-vdW-DF2 it had the lowest surface energy of 37 endings of 9 low-index faces that aren't polar, each in its smallest cell, at chemical potentials midway between those of the film's equilibria with its two neighbouring solids. In rev-vdW-DF2's tests of this slab with Cl, CO and an adatom, a finer k-mesh than the energies' moved an energy of adsorption by up to 0.02 eV (1.4%), and more held layers by 0.11 eV (9.7%), where the percentages are of those energies' mean size.", "method": "Plane-wave PAW DFT in our DFT code. rev-vdW-DF2 made the structures and vibrations, from starts that learned potentials proposed, and r²SCAN+rVV10, optB88-vdW and RPBE are single points on those structures. optB88-vdW is close kin to rev-vdW-DF2, so their agreement shows little, and RPBE has no dispersion, so it binds large fragments too weakly. A star marks what is adsorbed. Each fragment is alone in its cell on a clean face, where a film that grows is crowded and rough. Energies are electronic, with no zero-point energy unless they say so. The slab is Pt48Si48, with its lowest 48 atoms held, in a cell of 1.58 nm² by 22.5 Å, with a dipole correction. Its k-mesh is 2×2 shifted for structures and 2×2 shifted for energies, which are extrapolated from a Gaussian smearing of 0.2 eV. Each energy had a search for lower electronic states. rev-vdW-DF2's also tested for a magnet, and the other methods have spin only where it found one. Wavenumbers are with the slab held still, so by the reduced mass the stretch of a bond to one of its atoms is too low, by up to about half where that atom is much the lighter. Reactants and products are each at their lowest found, and apart, from runs that aren't among those timed here. Atoms count as bonded within 1.22 times the sum of their covalent radii plus 0.1 Å, and hollows of different stacking aren't told apart.", "search": "The learned potential PET-MAD began 18 scans and 40 guesses with the bonds half made, and refined the lowest, which it also tried at 24 other places. Another learned potential climbed from 32 copies of the lowest tops. DFT tried 2 of the lowest paths, and a lower one may exist. Moves between sites and conformers are taken to be faster than the step. One calculator jumped between all these structures, which is the likely cause of any warning on its trajectory's energy.", "known_errors": ["Against 15 barriers of small molecules on Ru, Rh, Ir and NiAl, derived from measurements (three are those of functionals that match molecular beams, one of them RPBE), the mean absolute error was 0.41 eV (46% of the mean size) in rev-vdW-DF2, 0.50 (55%) in r²SCAN+rVV10, 0.35 (39%) in optB88-vdW and 0.16 (18%) in RPBE. On average rev-vdW-DF2 put the 7 from the gas 0.56 eV (77%) too low, the 5 splittings on the surface 0.29 eV (31%) too low and the 3 recombinations 0.28 eV (22%) too high. In rev-vdW-DF2, 29 differences between them of over 0.2 eV (0.87 on average) were 58% off, and 86% had the right sign. So rev-vdW-DF2 missed our pass mark (0.2 eV and 25%, with differences under 50% off and 85% right in sign). RPBE met it. Trends between faces are barely tested. No measured case had a halogen, a precursor or a large ligand, or was on Mo or a silicide.", "No measured case had B, Si, P, a bare cluster or a C–C scission, and the error in an energy of formation grows with each atom.", "A random 162 steps were searched again on PET-MAD alone, about three times as hard and from another seed. In rev-vdW-DF2 its top was over 0.1 eV lower (about 14% of a typical barrier) in 24, and that much higher in 11. Only 10 of the lower ones were converged saddles that lead to the products, and those were at most 0.5 eV lower.", "As a test of the program alone, VASP made r²SCAN+rVV10 single points on the same structures for 1099 steps of smaller fragments without spin. Its barriers differed from our DFT code's by a mean 0.004 eV (0.6% of their mean size), and by at most 0.03."], "outcome": "The top is a saddle that was converged on DFT's forces, with a negative curvature along its mode. DFT relaxations from its two sides gave the structures before and after it. Those could stop at 0.05 eV/Å, so either may be a shelf and no true minimum.", "top_above_the_reactants_eV": {"rev-vdW-DF2": 2.66, "r²SCAN+rVV10": 2.68, "optB88-vdW": 2.62, "RPBE": 2.62, "range": "0.06 eV, 2% of their mean size (0.06 eV without RPBE)"}, "reaction_energy_eV": {"rev-vdW-DF2": 1.85, "r²SCAN+rVV10": 1.76, "optB88-vdW": 1.88, "RPBE": 1.64, "range": "0.24 eV, 13% of their mean size (0.12 eV without RPBE)", "signs": "agree"}, "rates": {"about": "By transition-state theory, at kT/h over the highest in free energy of the top and the two sides, with no tunnelling, diffusion or count of equivalent paths. Where two fragments meet, a constant is per site, and is to be multiplied by both coverages. The adsorbate's atoms vibrate harmonically on a rigid slab, with imaginary modes and those under 50 cm⁻¹ raised to that, which understates the entropy of what is loosely bound.", "°C": [200, 300, 400], "forward": {"rev-vdW-DF2_zero_point_change_to_the_top_eV": -0.07, "rev-vdW-DF2_prefactor_over_the_top_at_300_°C_per_s": "2.0e+13", "log10_rate_constant_per_s": {"rev-vdW-DF2": [-14.4, -9.5, -6.0], "r²SCAN+rVV10": [-14.5, -9.6, -6.1], "optB88-vdW": [-13.9, -9.1, -5.7], "RPBE": [-13.9, -9.1, -5.7], "range": [0.6, 0.5, 0.4], "range_without_RPBE": [0.6, 0.5, 0.4]}}, "backward": {"rev-vdW-DF2_zero_point_change_to_the_top_eV": -0.02, "rev-vdW-DF2_prefactor_over_the_top_at_300_°C_per_s": "4.6e+12", "log10_rate_constant_per_s": {"rev-vdW-DF2": [4.2, 5.7, 6.8], "r²SCAN+rVV10": [3.1, 4.8, 6.0], "optB88-vdW": [5.0, 6.4, 7.3], "RPBE": [2.4, 4.2, 5.5], "range": [2.6, 2.2, 1.8], "range_without_RPBE": [1.9, 1.6, 1.3]}}}, "in_rev-vdW-DF2": {"apart": {"CCC*": "C to 1 Pt and 1 Si; C to 1 Pt and 2 Si", "C*": "C to 2 Pt and 2 Si", "C2*": "C to 1 Si (×2)"}, "along_the_path": {"before": {"eV_against_the_top_on_the_structures_mesh": -2.67, "parting_C2–C3_Å": 1.4, "bonded": "C to 1 Pt and 1 Si; C to 1 Pt and 2 Si"}, "top": {"eV_against_the_top_on_the_structures_mesh": 0.0, "parting_C2–C3_Å": 2.78, "bonded": "C to 1 Pt and 1 Si; C to 1 Pt; C to 1 Pt and 2 Si"}, "after": {"eV_against_the_top_on_the_structures_mesh": -0.03, "parting_C2–C3_Å": 3.31, "bonded": "C to 1 Pt and 1 Si; C to 1 Pt; C to 2 Pt and 2 Si"}}, "at_the_top": {"bonds_to_the_slab_Å": {"C1–Si(s)": [1.8], "C1–Pt(s)": [2.45], "C2–Pt(s)": [2.51], "C3–Si(s)": [1.8, 1.83], "C3–Pt(s)": [2.19]}, "own_bonds_Å": {"C1–C2": 1.28}, "bader_charge_e": -2.73, "bader_charges_e": {"C1": -1.05, "C2": -0.13, "C3": -1.55}, "work_function_eV": {"clean": 5.07, "with_it": 5.34}, "d_band_centre_of_the_bonded_atoms_when_clean_eV": -3.4, "largest_move_of_a_slab_atom_Å": 0.69, "wavenumbers_cm-1": "85i 173 214 235 272 395 536 848 1741", "structure_Å": "C1 0.00 0.00 1.17; C2 -1.22 -0.33 1.38; C3 -3.60 0.88 0.63; Pt(s) -0.62 -1.09 -0.93; Si(s) 1.36 0.20 -0.01; Pt(s) -2.75 0.94 -1.40; Si(s) -3.30 2.68 0.47; Si(s) -4.73 -0.34 -0.05"}}, "notes_on_the_results": {"doubts": ["CCC* moves an atom of the slab by 0.86 Å, so it doesn't simply lie on the face as that was cut."]}, "run_times": ["a search for a fragment's poses with the learned potential PET-MAD (99 atoms): 351 s on 16 vCPUs (AMD EPYC).", "a search for a step's saddles with the learned potential PET-MAD (99 atoms): 836 s on 16 vCPUs (Intel Xeon).", "rev-vdW-DF2 search for a saddle and its ends in our DFT code, with the learned potential PET-MAD choosing the steps (99 atoms): 823 s on 16 vCPUs (Intel Xeon).", "rev-vdW-DF2 relaxation of a slab in our DFT code (96 atoms): 43 s on 16 vCPUs (AMD EPYC).", "rev-vdW-DF2 single point on a slab in our DFT code, with a search for lower electronic states, 3 runs (96 to 99 atoms): 43 to 395 s each on 16 vCPUs (AMD EPYC).", "r²SCAN+rVV10 single point on a slab in our DFT code, with a search for lower electronic states, 2 runs (96 to 99 atoms): 185 to 204 s each on 16 vCPUs (AMD EPYC).", "optB88-vdW single point on a slab in our DFT code, with a search for lower electronic states, 2 runs (96 to 99 atoms): 43 to 54 s each on 16 vCPUs (AMD EPYC).", "RPBE single point on a slab in our DFT code, with a search for lower electronic states, 2 runs (96 to 99 atoms): 29 to 36 s each on 16 vCPUs (AMD EPYC).", "searches for saddles and their ends with a learned potential, and not DFT (99 atoms): 17 s on one shared H100.", "rev-vdW-DF2 force constants of an adsorbate by finite differences in our DFT code (99 atoms): 457 s on 16 vCPUs (Intel Xeon)."]}